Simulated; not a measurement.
{"formula": "V6FeSn", "space_group": "Pm-3", "property": "Bader charges", "method": {"name": "r²SCAN, with Bader's analysis of the density", "program": "our DFT code", "known_error": "In our tests on over 100 crystals, our DFT code's and VASP's mean charges of an element differed by 0.01 e in the median, and by about 0.3 e at most, in perchlorates, where our DFT code's match a calculation with all the electrons."}, "notes": ["A Bader charge is not an oxidation state: in a salt it's usually smaller, and in an alloy it also counts how the atoms share the space.", "Our own script averages the atoms' charges, and gives any maximum of the density on a bond between two like atoms of a non-metal or metalloid to those atoms.", "Electrons between the atoms, as in an electride, count as an atom's unless the density has a maximum there.", "The values leave out spin–orbit coupling.", "The remaining notes are on the crystal's structure and ground state.", "r²SCAN puts the magnetic metals Cr, Fe and Co too low in energy beside many of their compounds, so one that has been made can seem unstable, most of all where that element is among its competing phases.", "r²SCAN can give a metal moments that are too large, or that the real one lacks, and can choose the wrong order."], "caution": "The crystal's structure or ground state is in some doubt; see the notes after the results.", "structure": {"cell": {"a": 4.809}, "sites": [["V", "6f", 0.2344, 0, 0.5], ["Fe", "1a", 0, 0, 0], ["Sn", "1b", 0.5, 0.5, 0.5]], "relaxed_in": "r²SCAN", "starting_structure": "a guess, made by putting other elements into a structure that a learned potential had relaxed, and scaling its cell"}, "values": {"mean_charges_e": {"V": 0.39, "Fe": -1.1, "Sn": -1.27}, "mean_basin_volumes_Å3": {"V": 12.3, "Fe": 16.2, "Sn": 21.2}}, "ground_state": {"method": "r²SCAN", "program": "our DFT code", "energy_above_hull_meV_per_atom": 86, "magnetic_order": "antiferromagnetic"}, "notes_on_the_results": {"notes": ["The remaining notes are on the crystal's structure and ground state.", "In its magnetic order, a distortion strains the crystal by up to 0.7%, which is averaged out in the structure that is given."]}, "run_times": {"this_property": ["Our DFT code, r²SCAN single point with Bader charges (16 atoms, 432 k-points, spin-polarised): 63 s on 16 vCPUs (AMD EPYC)."]}}